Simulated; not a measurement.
{"formula": "Sb4AsTe7", "space_group": "P-3m1", "property": "optical response and colour of a metal", "method": {"name": "r²SCAN+rVV10", "program": "dft", "known_error": "In our tests on 21 metals, its reflectance near 633 nm missed the measured one by 4 percentage points in the median, but by 19 to 28 in copper, TiN and AuAl₂, and in an earlier test by 38 in VN."}, "notes": ["The spectrum is that of independent particles, without local fields or spin–orbit coupling. The free electrons' damping isn't calculated, but taken as 0.1 eV. The transitions between bands are smeared by 0.1 eV, and their lifetimes, which would smooth peaks and dips, are left out.", "A reflectance is a flat surface's at normal incidence, and the colour is that of its mirror reflection in daylight. They and ε are means over polarisations. The film is free-standing and has that mean ε, and the sunlight is AM1.5G. The sphere is far smaller than the wavelength, and a value for a range is a mean over photon energy.", "Local fields would change ε most for light polarised perpendicular to its layers.", "The lowest plasmon is taken as the first energy at which ε₁ rises through zero with an ε₂ under 2, or under 5 if that zero is sharp. The strongest peak of energy loss can lie far higher. Over 8 eV ε₁ often grazes zero, so the plasmon can be many eV wide, and another zero could have counted. Its energy hasn't been tested against measurement."], "values": {"unscreened_plasma_energy_of_free_electrons_eV": 2.13, "least_unscreened_plasma_energy_over_polarisations_eV": 1.46, "polarisation_of_plasmon_and_onset": "across c", "lowest_plasmon_eV": 16.89, "interband_onset_eV": null, "reflectance_percent": {"450 nm": 80, "550 nm": 76, "633 nm": 73, "650 nm": 73}, "permittivity_at_633_nm": {"ε1": -19, "ε2": 49}, "interband_ε2": {"0.5 eV": 57, "0.75 eV": 48, "1 eV": 37, "1.25 eV": 81, "1.5 eV": 74, "2 eV": 47, "3 eV": 9.6, "5 eV": 2.1}, "plasmonic_quality_−ε1/ε2_at_633_nm": 0.38, "colour_CIELAB": {"L*": 90, "a*": -1, "b*": -3, "C*": 3}, "sunlight_absorbed_by_an_opaque_piece_percent": 28, "daylight_through_a_10_nm_film_percent": 9, "width_of_hyperbolic_range_eV": 0.0, "absorption_of_a_small_sphere_in_water_um2_per_um3": {"400 to 700 nm": 6.6, "700 to 1350 nm": 1.7}, "mean_interband_ε2_from_800_to_2500_nm": 60}, "structure": {"cell": {"a": 4.329, "c": 23.265}, "sites": [["Sb", "2d", "1/3", "2/3", 0.1508], ["Sb", "2d", "1/3", "2/3", 0.4162], ["As", "1a", 0, 0, 0], ["Te", "1b", 0, 0, 0.5], ["Te", "2c", 0, 0, 0.2215], ["Te", "2d", "1/3", "2/3", 0.6561], ["Te", "2d", "1/3", "2/3", 0.9322]], "relaxed_in": "r²SCAN+rVV10", "starting_structure": "a calculated one from the Alexandria database"}, "ground_state": {"method": "r²SCAN+rVV10", "program": "dft", "energy_above_hull_meV_per_atom": 47, "magnetic_order": "none"}, "notes_on_the_results": {"notes": ["The free electrons' plasma energy is 2.13 eV (2.4 across c and 1.5 along c). The plasmon is given for light polarised across c, where the crystal conducts best. That polarisation's ε₁ first rises through zero at 0.23 eV, but with an ε₂ of 85 that is too damped to count as a plasmon. The lowest zero that is sharp, or has little loss, is the plasmon at 16.89 eV. By axis, the lowest plasmons are: none under 8 eV (a zero at 0.23 eV is too damped) across c and 5.88 eV (a zero at 0.14 eV is too damped) along c.", "Up to 8 eV, the mean ε₂ of the transitions between bands has local peaks of 71 at 0.6 eV, 81 at 1.3 eV and 5.8 at 7.3 eV. For light polarised across c, the ε₂ of the transitions between bands is already over 1 at 0.3 eV, the lowest energy that is looked at, so no onset is given. A clear window, in which it stays under 1 just above the plasmon, is looked for only where the plasmon lies under 5 eV.", "Between 0.5 and 5 eV, a small sphere of it in water absorbs with its most prominent peak at 4.85 eV, where its cross-section for each volume is 253 μm² per μm³ and ε is −3.6 + 1.4i for the polarisation that absorbs most. The sphere's plasmon needs ε₁ near −3.5 and a small ε₂.", "From 5.89 eV to 6.23 eV, ε₁ is negative for one polarisation and positive for another, and that is the widest of several such stretches. But to count as hyperbolic it has to be larger in size than ε₂ in both, and no such range is 0.05 eV wide. Within that stretch it comes nearest at 5.99 eV, where ε is −0.51 + 2.9i across c and 0.35 + 1.9i along c."]}, "run_times": {"this_property": ["r²SCAN+rVV10 single point with independent-particle optics (12 atoms, 200 k-points, 102 empty bands): 51 min on 16 vCPUs (AMD EPYC)."]}}